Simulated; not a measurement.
{"formula": "YbHgSn", "space_group": "P6_3mc", "property": "optical response and colour of a metal", "method": {"name": "r²SCAN", "program": "dft", "known_error": "In our tests on 21 metals, its reflectance near 633 nm missed the measured one by 4 percentage points in the median, but by 19 to 28 in copper, TiN and AuAl₂, and in an earlier test by 38 in VN."}, "notes": ["The spectrum is that of independent particles, without local fields or spin–orbit coupling. The free electrons' damping isn't calculated, but taken as 0.1 eV. The transitions between bands are smeared by 0.1 eV, and their lifetimes, which would smooth peaks and dips, are left out.", "A reflectance is a flat surface's at normal incidence, and the colour is that of its mirror reflection in daylight. They and ε are means over polarisations. The film is free-standing and has that mean ε, and the sunlight is AM1.5G. The sphere is far smaller than the wavelength, and a value for a range is a mean over photon energy. The dip is the lowest clear local minimum from 390 to 750 nm, and its place is only rough.", "Correlation, which makes the electrons of a narrow f band heavier, is left out, so the real plasma energies are probably lower. r²SCAN misplaces the f levels of Yb, so the transitions from or to them are unreliable.", "The lowest plasmon is taken as the first energy at which ε₁ rises through zero with an ε₂ under 2, or under 5 if that zero is sharp. The strongest peak of energy loss can lie far higher. Over 8 eV ε₁ often grazes zero, so the plasmon can be many eV wide, and another zero could have counted. Its energy hasn't been tested against measurement.", "The remaining notes are on the crystal's structure and ground state.", "r²SCAN binds trivalent Yb too weakly, by about 0.6 eV for each Yb atom beyond its usual error, and divalent YbCl₂ by 0.4, in our tests against measurement. It also puts Yb's filled 4f levels too high, which narrows the gap of a compound of divalent Yb or closes it."], "caution": "The crystal's structure or ground state is in some doubt; see the notes after the results.", "values": {"unscreened_plasma_energy_of_free_electrons_eV": 2.24, "least_unscreened_plasma_energy_over_polarisations_eV": 1.53, "polarisation_of_plasmon_and_onset": "across c", "lowest_plasmon_eV": 10.82, "interband_onset_eV": null, "reflectance_percent": {"450 nm": 66, "550 nm": 62, "633 nm": 52, "650 nm": 51}, "permittivity_at_633_nm": {"ε1": 23, "ε2": 24}, "dip_in_reflectance": {"wavelength_nm": 720, "reflectance_percent": 47}, "interband_ε2": {"0.5 eV": 29, "0.75 eV": 31, "1 eV": 19, "1.25 eV": 25, "1.5 eV": 22, "2 eV": 27, "3 eV": 16, "5 eV": 5.6}, "colour_CIELAB": {"L*": 82, "a*": -4, "b*": -4, "C*": 6}, "sunlight_absorbed_by_an_opaque_piece_percent": 45, "daylight_through_a_10_nm_film_percent": 11, "width_of_hyperbolic_range_eV": 0.0, "absorption_of_a_small_sphere_in_water_um2_per_um3": {"400 to 700 nm": 9.0, "700 to 1350 nm": 3.9}, "mean_interband_ε2_from_800_to_2500_nm": 25}, "structure": {"cell": {"a": 4.826, "c": 7.649}, "sites": [["Yb", "2a", 0, 0, 0], ["Hg", "2b", "1/3", "2/3", 0.1843], ["Sn", "2b", "1/3", "2/3", 0.7825]], "relaxed_in": "r²SCAN", "starting_structure": "a calculated one from the Materials Project"}, "ground_state": {"method": "r²SCAN", "program": "dft", "energy_above_hull_meV_per_atom": 0, "magnetic_order": "none"}, "notes_on_the_results": {"notes": ["The DFT code found the electrons' ground state again for the spectrum, with its own PAW datasets, at the structure that an earlier build had relaxed. The spectrum's ε₁ includes, at each photon energy, the part from the empty bands above those that are summed, and from the atoms' cores where their datasets allow that.", "The free electrons' plasma energy is 2.24 eV (2.5 across c and 1.5 along c). The plasmon is given for light polarised across c, where the crystal conducts best. That polarisation's ε₁ first rises through zero at 0.32 eV, but with an ε₂ of 35 that is too damped to count as a plasmon. The lowest zero that is sharp, or has little loss, is the plasmon at 10.82 eV.", "Up to 8 eV, the mean ε₂ of the transitions between bands has local peaks of 32 at 0.6 eV, 26 at 1.3 eV and 40 at 2.2 eV. For light polarised across c, the ε₂ of the transitions between bands is already over 1 at 0.3 eV, the lowest energy that is looked at, so no onset is given. A clear window, in which it stays under 1 just above the plasmon, is looked for only where the plasmon lies under 5 eV.", "Between 0.5 and 5 eV, a small sphere of it in water absorbs with its most prominent peak at 1.60 eV, where its cross-section for each volume is 5.3 μm² per μm³ and ε is 9.5 + 18i for the polarisation that absorbs most. By 5 eV that cross-section has risen further, to 88. The sphere's plasmon needs ε₁ near −3.5 and a small ε₂.", "ε₁ only grazes zero at the plasmon of 10.82 eV, so a small change in ε₁ would remove that crossing. At energies just above the plasmon it stays under 0.01, and it turns negative again at 10.89 eV. Its widest positive stretch after that is from 11.56 eV to the spectrum's end, at 21.85 eV.", "The remaining notes are on the crystal's structure and ground state.", "Learned potentials relaxed some other structures of this formula and put them higher, and DFT didn't calculate them, so one may still be lower.", "Spin–orbit coupling takes the ground state's density of states at the Fermi level from 0.23 to 0.41 per eV per atom. The coupling's change in the states at the Fermi level is only rough, above all near a band's edge, since its tetrahedra aren't corrected for the bands' curvature."]}, "run_times": {"this_property": ["r²SCAN single point with independent-particle optics (6 atoms, 486 k-points, 54 empty bands, k·p interpolation between the k-points): 38 s on 16 vCPUs (Intel Xeon)."]}}